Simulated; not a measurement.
{"formula": "CsRb4NaBi2", "space_group": "P-6m2", "property": "plasma frequency and Fermi velocity", "method": {"name": "r²SCAN+rVV10", "program": "The DFT code and BoltzTraP2 26.3.1", "known_error": "In our tests on 28 metals, its plasma frequencies missed the measured ones by 13% in the median and were mostly too high, most of all in the magnets Fe and FeSn, at 1.7 and 2.6 times the measured."}, "notes": ["BoltzTraP2 interpolated the bands from 135 irreducible k-points. The sums over the Fermi surface are at 300 K, without spin–orbit coupling. The plasma frequency is Drude's, unscreened. All electrons are taken to have one mean free path λ, which isn't calculated. Correlations that make electrons heavier are left out."], "caution": "Some of these results are doubtful; see the notes after them.", "values": {"plasma_frequency_eV": 0.54, "rms_fermi_velocity_1e5_m_per_s": 2.58, "resistivity_times_mean_free_path_1e-16_ohm_m2": 715}, "structure": {"cell": {"a": 6.28, "c": 11.317}, "sites": [["Cs", "1a", 0, 0, 0], ["Rb", "2h", "1/3", "2/3", 0.335], ["Rb", "2i", "2/3", "1/3", 0.1651], ["Na", "1b", 0, 0, 0.5], ["Bi", "1c", "1/3", "2/3", 0], ["Bi", "1f", "2/3", "1/3", 0.5]], "relaxed_in": "r²SCAN+rVV10", "starting_structure": "a calculated one from the Open Quantum Materials Database"}, "ground_state": {"method": "r²SCAN+rVV10", "program": "dft", "energy_above_hull_meV_per_atom": 68, "magnetic_order": "none"}, "notes_on_the_results": {"notes": ["On their own k-mesh, these sums have 0.082 states per eV and atom at the Fermi level.", "The resistivity times λ is 681 × 10⁻¹⁶ Ω m² in the ab plane and 796 along c, with a harmonic mean of 715.", "In this method it has few carriers, whose number rests on a slight overlap of the bands, so these figures are only rough.", "The remaining notes are on the crystal's structure and ground state.", "Spin–orbit coupling takes the ground state's density of states at the Fermi level from 0.09 to 0.00 per eV per atom."]}, "run_times": {"this_property": ["r²SCAN+rVV10 single point with band energies, 5 runs (8 atoms, 196 k-points): from 14 s (bands at 64 k-points) to 58 s (bands at 320 k-points) on 16 vCPUs (Intel Xeon), summing to 2.5 min.", "BoltzTraP2, band interpolation and Boltzmann transport, 3 runs (8 atoms, 2 bands): from 3 s (30 irreducible k-points) to 4 s (135 irreducible k-points) on 4 vCPUs (Intel Xeon), summing to 10 s.", "Together these used 40 vCPU-minutes."]}}